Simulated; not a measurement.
{"material": "amorphous Si₈₈Al₁₂ oxynitride with 69% N", "family": "silicate glasses and oxynitrides", "design": {"base": "Si", "second": "Al", "second_percent": 12, "third": null, "third_percent": 0, "fourth": null, "fourth_percent": 0, "nitrogen": 69}, "nominal_atomic_percent": {"Al": 4.91, "N": 40.75, "O": 18.31, "Si": 36.03}, "method": "One cell of this glass, which learned potentials quenched from the melt and DFT then relaxed. One cell's values scatter about the glass's. Springs kept the hot anions from pairing. So fast a quench leaves more disorder than a real glass has, and the composition may really crystallise or unmix. VASP then calculated the cells in r²SCAN+rVV10 at one k-point, without spin. A cell counts as relaxed if no force is over 0.15 eV/Å. A learned potential proposes how the ions follow a strain or a field, and directions in which it slides are pinned. That can leave one cell's modulus a fifth too high. The moduli are Voigt's averages, an upper bound. Neighbours are counted within 1.32 times the cation's usual distance to its three nearest anions, and their means are over the cations. The mean bond length averages each kind of bond's median. The formation energy is from the elements' crystals and molecules, whose runs had their own cutoff and k-meshes, with no correction. The electrons' responses are plain r²SCAN's. The spectrum is of independent electrons on a finer mesh, with the empty bands raised by HSE06's shift. Tauc's line is fitted where α is 30,000 to 200,000 per cm, and no gap is given where it ends well below the cells' lowest transitions. The index is at 633 nm, from ε∞ in a finite field, with that spectrum's dispersion.", "check_against_measurements": {"summary": "Against measurements on dense films and bulk glasses of oxides and oxynitrides, this method's mean error, and its root-mean-square error in a change, were: density 1% low and 5% (45 cases); Young's modulus 18% low and 21% (29 cases); index 1% high and 3% (34 cases); dielectric constant κ 3% low and 37% (76 cases); Tauc gap 13% low and 23% (31 cases, and 1 with no value). Over amorphous materials of all sorts, they were 1% high and 2% for 50 bond lengths, and 1% high and 13% for 53 coordination numbers. No formation energy or thermal conductivity was compared.", "properties": {"density": {"bar": "met", "least_change_taken_as_resolved": "12%"}, "Young's modulus": {"bar": "missed, with an error in a change of 21% (23% among films), against a bar of 11% and 64% for predicting no change", "least_change_taken_as_resolved": "26%"}, "refractive index": {"bar": "missed, with an error in a change of 4.1% among films, against a bar of 3.5% and 19% for predicting no change", "least_change_taken_as_resolved": "7%"}, "dielectric constant κ": {"bar": "missed, with an error in a change of 37% (45% among films), against a bar of 15% and 90% for predicting no change", "least_change_taken_as_resolved": "45%"}, "Tauc gap": {"bar": "missed, with an error in a change of 23%, against a bar of 9% and 39% for predicting no change", "least_change_taken_as_resolved": "26%"}, "mean bond length": {"bar": "missed, with an error in a change of 2.7% among films, against a bar of 2% and 22% for predicting no change", "least_change_taken_as_resolved": "4%"}, "mean coordination number": {"bar": "missed, with an error in a change of 13% (15% among films), against a bar of 10% and 69% for predicting no change", "least_change_taken_as_resolved": "17%"}}}, "atoms_in_the_cell": {"Al": 5, "N": 41, "O": 18, "Si": 36}, "density_g_per_cm3": 2.96, "youngs_modulus_gpa": 216.9, "mean_coordination": 4.049, "mean_bond_length_angstrom": 1.732, "formation_energy_ev_per_atom": -1.605, "static_dielectric_constant": 7.414, "refractive_index": 1.902, "tauc_gap_ev": 5.089, "bulk_modulus_gpa": 150.359, "shear_modulus_gpa": 86.1, "electronic_dielectric_constant": 3.53, "hse06_gap_between_levels_at_gamma_ev": 4.584, "failures": [], "structure_from_the_learned_potential": {"cubic_cell_side_angstrom": 10.415, "positions_angstrom": {"Al": [[1.528, 7.528, 5.225], [9.594, 8.495, 9.632], [8.801, 1.419, 3.402], [4.429, 4.996, 6.864], [3.198, 0.342, 3.285]], "N": [[5.533, 10.081, 8.265], [3.298, 7.489, 4.396], [3.517, 4.091, 5.527], [7.394, 4.563, 2.145], [3.02, 9.895, 8.639], [7.861, 9.585, 6.803], [4.258, 7.371, 8.797], [10.374, 8.864, 7.974], [1.722, 7.169, 9.478], [5.445, 8.569, 0.195], [5.411, 6.435, 6.228], [3.509, 1.633, 6.706], [5.732, 5.652, 0.237], [8.472, 6.899, 6.778], [0.349, 7.284, 1.033], [2.027, 2.811, 8.779], [4.783, 9.884, 2.753], [7.336, 9.319, 2.187], [9.791, 1.002, 5.06], [0.82, 9.726, 10.353], [5.769, 7.117, 2.479], [7.161, 7.997, 4.721], [7.044, 1.691, 2.634], [8.814, 3.188, 4.112], [3.022, 8.141, 1.589], [8.496, 3.023, 6.533], [2.702, 5.296, 7.581], [10.205, 4.88, 2.662], [0.324, 2.228, 0.841], [6.369, 3.071, 0.22], [8.64, 6.765, 2.924], [10.143, 0.202, 2.676], [7.486, 5.149, 4.825], [8.026, 9.461, 9.656], [0.724, 4.575, 0.128], [9.37, 6.605, 9.406], [7.557, 4.543, 8.57], [4.462, 1.797, 9.28], [5.027, 4.045, 2.459], [0.988, 3.147, 6.168], [7.298, 1.578, 8.577]], "O": [[3.996, 1.709, 4.032], [6.198, 0.518, 0.486], [5.895, 2.922, 5.566], [6.761, 0.21, 4.576], [10.352, 8.711, 5.301], [1.913, 10.071, 4.363], [1.066, 7.267, 3.394], [2.32, 0.602, 1.801], [3.446, 3.931, 0.334], [2.989, 5.674, 2.263], [5.055, 9.101, 5.873], [1.087, 5.848, 5.532], [9.75, 2.861, 8.802], [2.778, 7.799, 6.737], [4.871, 4.199, 8.538], [0.993, 0.766, 7.582], [6.856, 7.079, 8.77], [2.077, 3.391, 2.461]], "Si": [[1.869, 2.083, 7.206], [0.308, 10.25, 4.307], [0.779, 0.615, 1.363], [0.404, 6.166, 10.095], [3.586, 3.244, 9.325], [4.721, 8.453, 1.852], [6.474, 3.124, 1.953], [7.321, 7.805, 3.043], [6.317, 0.184, 2.98], [7.094, 6.563, 5.677], [3.418, 4.145, 1.951], [7.305, 10.27, 8.263], [2.682, 7.084, 2.933], [1.97, 4.637, 6.117], [0.662, 3.773, 1.695], [4.131, 0.724, 8.007], [8.549, 4.899, 3.355], [9.844, 2.614, 5.538], [6.66, 9.36, 5.57], [5.605, 7.024, 9.75], [6.967, 9.523, 0.53], [6.071, 1.668, 9.795], [10.231, 6.599, 2.487], [6.219, 4.397, 9.624], [8.175, 6.195, 8.333], [9.292, 8.519, 6.69], [1.695, 8.213, 0.476], [7.427, 3.509, 5.295], [4.273, 7.666, 5.742], [4.238, 2.574, 5.344], [0.608, 3.066, 9.746], [2.752, 6.843, 8.174], [5.938, 5.486, 1.96], [8.269, 2.968, 8.181], [4.441, 9.032, 9.077], [1.228, 9.888, 8.545]]}}, "structure_relaxed_by_dft": {"cubic_cell_side_angstrom": 10.405, "positions_angstrom": {"Al": [[1.535, 7.533, 5.221], [9.599, 8.499, 9.62], [8.804, 1.406, 3.397], [4.422, 4.986, 6.846], [3.199, 0.338, 3.28]], "N": [[5.523, 10.077, 8.256], [3.302, 7.472, 4.392], [3.502, 4.09, 5.506], [7.388, 4.565, 2.149], [3.016, 9.885, 8.633], [7.85, 9.572, 6.8], [4.252, 7.36, 8.786], [10.37, 8.852, 7.96], [1.721, 7.161, 9.471], [5.441, 8.565, 0.187], [5.407, 6.429, 6.227], [3.493, 1.63, 6.688], [5.728, 5.655, 0.24], [8.471, 6.89, 6.776], [0.353, 7.271, 1.045], [2.023, 2.807, 8.771], [4.778, 9.876, 2.749], [7.329, 9.312, 2.186], [9.799, 0.992, 5.052], [0.807, 9.711, 10.338], [5.762, 7.114, 2.475], [7.154, 7.988, 4.722], [7.048, 1.691, 2.628], [8.813, 3.18, 4.103], [3.022, 8.132, 1.585], [8.483, 3.0, 6.526], [2.693, 5.289, 7.567], [10.205, 4.879, 2.675], [0.33, 2.219, 0.842], [6.364, 3.077, 0.221], [8.635, 6.76, 2.935], [10.127, 0.18, 2.67], [7.492, 5.14, 4.832], [8.026, 9.458, 9.653], [0.715, 4.566, 0.134], [9.362, 6.608, 9.408], [7.555, 4.537, 8.556], [4.458, 1.814, 9.26], [5.02, 4.038, 2.461], [0.98, 3.148, 6.151], [7.294, 1.579, 8.575]], "O": [[3.998, 1.707, 4.018], [6.178, 0.52, 0.48], [5.887, 2.92, 5.563], [6.761, 0.208, 4.566], [10.343, 8.699, 5.293], [1.921, 10.048, 4.354], [1.07, 7.278, 3.398], [2.314, 0.584, 1.797], [3.442, 3.941, 0.337], [2.967, 5.666, 2.252], [5.049, 9.099, 5.869], [1.073, 5.857, 5.534], [9.75, 2.858, 8.783], [2.768, 7.795, 6.729], [4.866, 4.218, 8.527], [0.988, 0.767, 7.577], [6.848, 7.064, 8.757], [2.078, 3.37, 2.471]], "Si": [[1.858, 2.085, 7.196], [0.312, 10.227, 4.297], [0.77, 0.601, 1.36], [0.403, 6.16, 10.096], [3.578, 3.256, 9.317], [4.719, 8.448, 1.843], [6.475, 3.123, 1.953], [7.312, 7.798, 3.044], [6.309, 0.19, 2.974], [7.094, 6.552, 5.679], [3.413, 4.136, 1.959], [7.299, 10.263, 8.26], [2.682, 7.078, 2.926], [1.958, 4.638, 6.104], [0.663, 3.765, 1.703], [4.123, 0.731, 7.998], [8.545, 4.894, 3.357], [9.829, 2.599, 5.532], [6.657, 9.354, 5.566], [5.598, 7.018, 9.739], [6.965, 9.524, 0.532], [6.061, 1.678, 9.786], [10.226, 6.598, 2.501], [6.217, 4.403, 9.615], [8.176, 6.186, 8.331], [9.284, 8.506, 6.685], [1.693, 8.204, 0.477], [7.423, 3.499, 5.291], [4.275, 7.659, 5.733], [4.227, 2.577, 5.333], [0.608, 3.059, 9.739], [2.747, 6.834, 8.164], [5.929, 5.482, 1.961], [8.262, 2.962, 8.173], [4.437, 9.02, 9.055], [1.227, 9.877, 8.536]]}}, "run_times": ["melt and quench on the learned potential PET-MAD-S 1.6 (with VASP's single points, to correct its pressure), 6 runs (98 to 100 atoms): 7,780 to 8,192 s each on 4 vCPUs (AMD EPYC).", "r²SCAN+rVV10 relaxation in VASP, 6 runs (98 to 100 atoms): 182 to 319 s each on 16 vCPUs (AMD EPYC, Intel Xeon).", "r²SCAN response to a field in VASP, 4 runs (98 to 100 atoms): 637 to 1,089 s each on 16 vCPUs (AMD EPYC).", "r²SCAN+rVV10 force constants in VASP, 4 runs (98 to 100 atoms): 307 to 546 s each on 16 vCPUs (AMD EPYC, Intel Xeon).", "r²SCAN+rVV10 elastic constants in VASP, 6 runs (98 to 100 atoms): 488 to 797 s each on 16 vCPUs (AMD EPYC, Intel Xeon).", "HSE06 levels in VASP, 4 runs (98 to 100 atoms): 73 to 151 s each on 16 vCPUs (AMD EPYC, Intel Xeon).", "r²SCAN optical spectrum in VASP, 4 runs (98 to 100 atoms): 421 to 556 s each on 16 vCPUs (AMD EPYC)."]}